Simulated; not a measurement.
{"formula": "ZrGeF6", "space_group": "Cmme", "property": "spin–orbit splittings at the band edges", "method": {"name": "r²SCAN with spin–orbit coupling", "program": "dft", "known_error": "In our tests on 11 semiconductors with no atom heavier than tellurium, r²SCAN's split-off energies were typically 5% under the measured ones (in Carrier and Wei, arXiv:cond-mat/0403409), while its gaps are usually too narrow, and its spin splittings have had only one test against measurement (Sakano et al., arXiv:1205.3005)."}, "notes": ["The bands, and so the gap, were made self-consistent with spin–orbit coupling, with no atom moved.", "The crystal has an inversion, which with time reversal keeps every level twofold, so no band's spins are split.", "Coordinates of k are in the reciprocal axes of the conventional cell.", "The remaining notes are on the crystal's structure and ground state.", "The gap of a halide in r²SCAN+rVV10 is typically 25 to 35% too narrow, by our tests."], "caution": "The crystal's structure or ground state is in some doubt; see the notes after the results.", "values": {"r²SCAN_gap_without_the_coupling_eV": 4.86, "r²SCAN_gap_with_the_coupling_eV": 4.86, "valence_top_at": "zone-boundary point k = (0, 1, 0)", "conduction_bottom_at": "zone-boundary point k = (0, 1, 0)", "valence_spin_splitting_meV": 0, "valence_spin_splitting_coefficient_α_eV_Å": 0, "conduction_spin_splitting_meV": 0, "conduction_spin_splitting_coefficient_α_eV_Å": 0}, "structure": {"cell": {"a": 7.236, "b": 11.092, "c": 5.272}, "sites": [["Zr", "4a", 0.25, 0, 0], ["Ge", "4g", 0, 0.25, 0.4365], ["F", "8m", 0, 0.0664, 0.8252], ["F", "16o", 0.1766, 0.1358, 0.2495]], "relaxed_in": "r²SCAN+rVV10", "starting_structure": "a guess, made by putting other elements into another crystal's structure, and relaxing or resizing it with learned potentials"}, "ground_state": {"method": "r²SCAN+rVV10", "program": "dft", "energy_above_hull_meV_per_atom": 43, "magnetic_order": "none"}, "notes_on_the_results": {"notes": ["Without the coupling, neither edge is a threefold level that lies clear of the other bands, so no split-off energy is given.", "The remaining notes are on the crystal's structure and ground state.", "Another structure of this formula, one built by analogy with a form of ZrSnF₆, in space group P2/c, lies 25 meV per atom below the crystal."]}, "run_times": {"this_property": ["r²SCAN single point, 2 runs (16 atoms): 8 s (48 k-points) and 13 s (192 k-points) on 4 vCPUs (AMD EPYC).", "r²SCAN single point with band energies (16 atoms, 48 k-points, bands at 70 k-points): 8 s on 16 vCPUs (AMD EPYC).", "r²SCAN single point with band energies (16 atoms, 48 k-points, bands at 18 k-points): 9 s on 4 vCPUs (AMD EPYC).", "r²SCAN+SOC single point with band energies (16 atoms, 48 k-points, with a search for the band edges over many further k-points): 12 s on 16 vCPUs (AMD EPYC).", "Together these used 7.3 vCPU-minutes."]}}